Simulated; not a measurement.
{"formula": "Ba5Se4S", "space_group": "Immm", "property": "surface energy and band edges", "of": {"face": "(1 0 5)", "termination": "Ba5Se4S, with Ba5Se4S at 3.28 Å beneath it as cut"}, "method": {"name": "r²SCAN+rVV10 on a slab, with HSE06 for the band edges that are marked so", "program": "dft", "known_error": "In our tests on ten faces, ionisation energies were on average 0.4 eV off in HSE06 and 0.8 in r²SCAN, and up to 1.1 and 1.7 too low (MgO), and seven faces' affinities 0.3 and 0.4 eV off on average, and up to 0.9 and 1.2; the surface energy is untested."}, "notes": ["The band edges are the crystal's own, and leave out the face's states in the gap.", "The cut breaks 7.4 Ba–Se (3.28 to 3.31 Å) and 1.9 Ba–S (3.22 Å) bonds per nm², for the two new faces together.", "The slab is bare and stoichiometric. A learned potential (PET-OMat) chose its cut and starting positions, from which r²SCAN+rVV10 relaxed it, with its middle held. A reconstruction may have been missed.", "The remaining notes are on the crystal's structure and ground state.", "The gap in r²SCAN+rVV10 is typically 20 to 30% too narrow, by our tests."], "values": {"surface_energy_J_per_m2": 0.44, "ionisation_energy_eV": 4.62, "electron_affinity_eV": 2.3, "ionisation_energy_hse06_eV": 4.9, "electron_affinity_hse06_eV": 2.06, "gap_at_face_eV": 2.15, "filled_surface_states_above_valence_top_eV": 0.17, "tensile_surface_stress_averaged_over_directions_N_per_m": 0.7, "outer_atoms_move_out_from_slab_middle_A": {"Ba": -0.06, "Se": -0.01, "S": -0.11}}, "structure": {"cell": {"a": 4.64, "b": 6.57, "c": 23.216}, "sites": [["Ba", "2a", 0, 0, 0], ["Ba", "4i", 0, 0, 0.2007], ["Ba", "4i", 0, 0, 0.4036], ["Se", "4j", 0.5, 0, 0.0996], ["Se", "4j", 0.5, 0, 0.3016], ["S", "2d", 0.5, 0, 0.5]], "relaxed_in": "r²SCAN+rVV10", "starting_structure": "a calculated one from the Alexandria database", "slab": {"atoms": 60, "thickness_A": 19.7, "surface_cell": {"a": 6.57, "b": 16.74, "gamma": 101.3}}}, "ground_state": {"method": "r²SCAN+rVV10", "program": "dft", "energy_above_hull_meV_per_atom": 4, "magnetic_order": "none"}, "run_times": {"this_property": ["The learned potential PET-OMat, first guess at the structure, which DFT may not use (10 atoms): 8 s on 4 vCPUs (AMD EPYC).", "The learned potential PET-OMat, screening and relaxations of candidate slabs, 3 runs (at most 128 atoms): from 24 s (1 face) to 4.3 min (14 faces) on 16 vCPUs (AMD EPYC), summing to 5.6 min.", "r²SCAN+rVV10 relaxation in a fixed cell, 10 runs (cell with vacuum): from 15 s (20 atoms, 6 k-points, 4 steps) to 45 s (40 atoms, 6 k-points, 5 steps) on 16 vCPUs (AMD EPYC), summing to 5.0 min.", "r²SCAN+rVV10 single point, 13 runs: from 13 s (20 atoms, 36 k-points) to 48 s (60 atoms, 8 k-points, cell with vacuum) on 16 vCPUs (AMD EPYC), summing to 5.7 min.", "r²SCAN+rVV10 single point, 7 runs: from 14 s (10 atoms, 40 k-points) to 31 s (40 atoms, 2 k-points, cell with vacuum) on 4 vCPUs (AMD EPYC), summing to 2.5 min.", "r²SCAN+rVV10 single point with band energies, 5 runs (cell with vacuum): from 53 s (40 atoms, 12 k-points, bands at 14 k-points) to 2.1 min (60 atoms, 8 k-points, bands at 15 k-points) on 16 vCPUs (AMD EPYC), summing to 6.5 min.", "r²SCAN+rVV10 single point with band energies (10 atoms, 25 k-points, bands at 1 k-point): 7 s on 4 vCPUs (AMD EPYC).", "HSE06 single point with band energies (10 atoms, 25 k-points, bands at 4 k-points): 19 s on 16 vCPUs (AMD EPYC).", "HSE06 single point, 5 runs (cell with vacuum): from 25 s (20 atoms, 4 k-points) to 1.7 min (40 atoms, 3 k-points) on 16 vCPUs (AMD EPYC), summing to 4.0 min.", "Together these used 7.4 vCPU-hours.", "These runs were for 5 cuts of its faces together."]}}